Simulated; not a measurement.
{"formula": "CuInHfS3", "space_group": "Cmcm", "property": "phonon spectrum", "method": {"name": "harmonic phonons by finite displacements in r²SCAN", "program": "Our DFT code for the forces and phonopy 4.13 for the interpolation, with our own scripts for the force constants and sums", "known_error": "In our tests of r²SCAN, 11 of 136 crystals with a measured structure had an imaginary mode, and in 7 crystals whose lowest mode was at 20i to 73i cm⁻¹, VASP's lay within 9 cm⁻¹ of it."}, "notes": ["The force constants are from frozen waves at 6 distinct wavevectors, on a superlattice that is at least 7 Å across.", "The LO–TO splitting is from Born charges and ε∞ found by perturbation theory in our DFT code with r²SCAN.", "The zone's boundary is listed only where a wave doubles the cell.", "The dispersion's lines are in the reciprocal axes of the conventional cell, and run from Γ up to the wave that doubles the primitive cell. A point with * is interpolated, which is least sure for the lowest branches, and can make a real mode imaginary. At ζ = 0 the longitudinal modes have their shift for that direction. On a superlattice under 10 Å across, a low mode with * can be off by half or more, as one was in our test of HfVGe. A mode with * that lies below the lowest calculated one may be the interpolation's own error.", "A negative frequency is an imaginary one.", "Wavevectors q are in the reciprocal axes of the conventional cell. After ≡ comes the shortest equivalent one.", "The values leave out spin–orbit coupling.", "The remaining notes are on the crystal's structure and ground state.", "r²SCAN puts Cu's and Ag's filled d levels too high, so such a compound's gap is typically 0.6 to 1.1 eV too narrow, and can close."], "caution": "Some of these results are doubtful; see the notes after them.", "values": {"has_imaginary_modes": true, "most_imaginary_frequency_cm-1": -15, "most_imaginary_at": "q = (1/2, 1/2, 0)", "highest_frequency_cm-1": 347, "optical_frequencies_at_gamma_cm-1": [18, 25, 28, 45, 48, 56, 56, 69, 74, 80, 86, 89, 102, 117, 133, 144, 150, 206, 223, 232, 236, 248, 248, 250, 250, 253, 262, 273, 296, 301, 315, 321, 347], "frequencies_at_zone_boundary_cm-1": {"q = (1/2, 1/2, 0)": [-15, -12, 29, 33, 55, 60, 69, 69, 72, 85, 87, 100, 101, 108, 108, 129, 135, 142, 209, 228, 229, 236, 240, 245, 247, 250, 263, 265, 268, 279, 296, 299, 302, 303, 308, 344], "q = (1/2, 1/2, 1/2)": [-13, -13, 31, 31, 62, 62, 70, 70, 86, 86, 102, 102, 104, 104, 106, 106, 139, 139, 216, 216, 235, 235, 243, 243, 258, 258, 263, 263, 270, 270, 299, 299, 305, 305, 325, 325], "q = (1, 0, 0) ≡ (0, 1, 0)": [18, 18, 21, 26, 32, 34, 39, 54, 58, 72, 74, 77, 80, 90, 94, 103, 115, 137, 150, 152, 208, 226, 229, 236, 241, 246, 247, 248, 251, 278, 279, 303, 311, 314, 320, 346], "q = (0, 0, 1/2)": [23, 23, 24, 24, 40, 40, 43, 43, 61, 61, 76, 76, 85, 85, 99, 99, 126, 126, 147, 147, 227, 227, 243, 243, 249, 249, 253, 253, 264, 264, 291, 291, 309, 309, 338, 338], "q = (1, 0, 1/2) ≡ (0, 1, 1/2)": [25, 25, 25, 25, 43, 43, 48, 48, 58, 58, 76, 76, 90, 90, 97, 97, 125, 125, 151, 151, 228, 228, 231, 231, 246, 246, 248, 248, 271, 271, 294, 294, 308, 308, 335, 335]}, "dispersion_cm-1": {"(ζ, 0, 0)": {"ζ = 0": [0, 0, 0, 18, 25, 34, 45, 48, 56, 56, 69, 78, 80, 86, 89, 102, 117, 133, 151, 206, 223, 232, 236, 245, 248, 250, 251, 253, 262, 264, 273, 296, 301, 315, 321, 347], "ζ = 5/12*": [-16, 10, 28, 35, 59, 59, 66, 69, 74, 84, 86, 99, 103, 106, 106, 128, 133, 140, 211, 228, 232, 233, 235, 241, 250, 254, 258, 264, 267, 279, 297, 300, 301, 303, 305, 343], "ζ = 1/2*": [-15, -12, 28, 34, 57, 60, 67, 70, 72, 85, 87, 100, 101, 107, 108, 129, 135, 142, 209, 229, 234, 235, 237, 239, 250, 252, 263, 263, 269, 278, 296, 299, 302, 304, 307, 344], "ζ = 1": [18, 18, 21, 26, 32, 34, 39, 54, 58, 72, 74, 77, 80, 90, 94, 103, 115, 137, 150, 152, 208, 226, 229, 236, 241, 246, 247, 248, 251, 278, 279, 303, 311, 314, 320, 346]}, "(0, ζ, 0)": {"ζ = 0": [0, 0, 0, 18, 25, 28, 45, 48, 56, 69, 74, 80, 86, 89, 98, 106, 117, 134, 144, 151, 206, 223, 232, 236, 248, 248, 250, 253, 262, 273, 278, 301, 311, 315, 321, 347], "ζ = 1/2*": [13, 16, 19, 26, 30, 33, 40, 43, 57, 73, 74, 79, 80, 90, 97, 104, 116, 135, 147, 151, 207, 224, 231, 236, 247, 248, 249, 250, 252, 277, 278, 302, 311, 315, 320, 346], "ζ = 1": [18, 18, 21, 26, 32, 34, 39, 54, 58, 72, 74, 77, 80, 90, 94, 103, 115, 137, 150, 152, 208, 226, 229, 236, 241, 246, 247, 248, 251, 278, 279, 303, 311, 314, 320, 346]}, "(0, 0, ζ)": {"ζ = 0": [0, 0, 0, 25, 25, 28, 45, 48, 56, 56, 72, 74, 80, 86, 102, 117, 125, 133, 144, 151, 223, 232, 236, 244, 248, 250, 251, 253, 262, 273, 284, 296, 301, 321, 323, 347], "ζ = 1/4*": [11, 18, 25, 26, 31, 37, 46, 51, 53, 58, 67, 74, 79, 91, 100, 112, 125, 129, 145, 149, 224, 230, 238, 247, 247, 249, 250, 256, 260, 270, 287, 294, 304, 315, 330, 345], "ζ = 1/2": [23, 23, 24, 24, 40, 40, 43, 43, 61, 61, 76, 76, 85, 85, 99, 99, 126, 126, 147, 147, 227, 227, 243, 243, 249, 249, 253, 253, 264, 264, 291, 291, 309, 309, 338, 338]}}, "density_of_states": {"bin_width_cm-1": 20, "percent_of_modes": [2, 8, 6, 9, 10, 8, 4, 1, 1, 1, 3, 9, 13, 7, 4, 8, 3, 1], "percent_imaginary": 1.9}, "mean_frequency_cm-1": null, "zero_point_energy_meV_per_atom": null, "vibrational_entropy_J_per_K_mol_atoms": null, "isochoric_heat_capacity_J_per_K_mol_atoms": null}, "structure": {"cell": {"a": 3.681, "b": 14.044, "c": 9.741}, "sites": [["Cu", "4c", 0, 0.4585, 0.25], ["In", "4c", 0, 0.7368, 0.25], ["Hf", "4a", 0, 0, 0], ["S", "4c", 0, 0.0606, 0.25], ["S", "8f", 0, 0.377, 0.0483]], "relaxed_in": "r²SCAN", "starting_structure": "a calculated one from the Alexandria database"}, "ground_state": {"method": "r²SCAN", "program": "our DFT code", "energy_above_hull_meV_per_atom": 41, "magnetic_order": "none"}, "notes_on_the_results": {"notes": ["There are imaginary modes at 2 of the 6 wavevectors that were calculated. The lowest calculated mode is 15i cm⁻¹ at q = (1/2, 1/2, 0). It has 99% of its kinetic energy on In, and moves the atoms mostly along c. In moves furthest. So the crystal would probably distort at 0 K, unless zero-point motion prevents it. Heat can make such a structure stable, which harmonic phonons can't show.", "The optical frequencies at Γ are without the shift of the longitudinal modes, which takes none above the highest.", "The sums over the modes don't count as values, since they need every mode to be real. With every imaginary mode, which is 1.9% of all, taken as a real one of the same size, the sums over the zone give a mean frequency of 168 cm⁻¹, a zero-point energy of 31.2 meV per atom, and at 298 K an entropy of 38.2 and a heat capacity of 23.2 J/(K·mol of atoms)."]}, "run_times": {"this_property": ["Our DFT code, r²SCAN single point, 57 runs: from 19 s (12 atoms, 256 k-points) to 59 s (24 atoms, 128 k-points) on 16 vCPUs, summing to 40 min.", "Our DFT code, r²SCAN DFPT permittivity and Born charges with their ground state (12 atoms, 120 k-points, further k-points of its own for the field's response): 44 s on 16 vCPUs (AMD EPYC).", "phonopy, phonon spectrum and thermal properties from given force constants (12 atoms): 4 s on 4 vCPUs (AMD EPYC).", "phonopy, phonon density of states from given force constants (12 atoms): 3 s on 4 vCPUs (AMD EPYC).", "phonopy, phonon dispersion from given force constants (12 atoms): 2 s on 4 vCPUs (AMD EPYC).", "Together these used 11 vCPU-hours."]}}